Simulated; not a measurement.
{"formula": "Ag4CdGe2S7", "space_group": "Cc", "property": "surface energy and band edges", "of": {"face": "(1 1 -1)", "terminations": ["S, with Ag at 0.29 Å and Ag at 0.47 Å beneath it as cut", "AgS, with Ag at 0.32 Å beneath it as cut"]}, "method": {"name": "r²SCAN on a slab", "program": "dft"}, "notes": ["The cut breaks 7.8 Ag–S (2.48 to 2.70 Å) and 1.7 Cd–S (2.54 to 2.57 Å) bonds per nm², for the two new faces together.", "The slab's two sides differ, so its energy and stress are their means, and any pair of numbers is in the order of the terminations.", "The slab is bare and stoichiometric. A learned potential (PET-OMat) chose its cut.", "The remaining notes are on the crystal's structure and ground state.", "r²SCAN puts Cu's and Ag's filled d levels too high, so such a compound's gap is typically 0.6 to 1.1 eV too narrow, and can close."], "caution": "Some of these results are doubtful; see the notes after them.", "values": {"mean_surface_energy_J_per_m2": null, "ionisation_energy_eV": null, "electron_affinity_eV": null}, "structure": {"cell": {"a": 17.568, "b": 6.834, "c": 10.588, "beta": 93.36}, "sites": [["Ag", "4a", 0, 0.1178, 0], ["Ag", "4a", 0.0683, 0.2998, 0.3547], ["Ag", "4a", 0.2182, 0.3148, 0.0744], ["Ag", "4a", 0.2752, 0.1703, 0.4543], ["Cd", "4a", 0.4275, 0.1697, 0.1657], ["Ge", "4a", 0.138, 0.1799, 0.711], ["Ge", "4a", 0.349, 0.3279, 0.7849], ["S", "4a", 0.046, 0.3245, 0.8143], ["S", "4a", 0.1098, 0.1252, 0.1656], ["S", "4a", 0.1636, 0.3421, 0.5412], ["S", "4a", 0.2445, 0.1722, 0.8571], ["S", "4a", 0.3185, 0.3591, 0.2557], ["S", "4a", 0.3895, 0.1852, 0.6127], ["S", "4a", 0.4398, 0.2917, 0.9379]], "relaxed_in": "r²SCAN", "starting_structure": "a calculated one from the Materials Project", "slab": {"atoms": 84, "thickness_A": 16.5, "surface_cell": {"a": 9.43, "b": 12.6, "gamma": 104.0}}}, "ground_state": {"method": "r²SCAN", "program": "dft", "energy_above_hull_meV_per_atom": 4, "magnetic_order": "none"}, "notes_on_the_results": {"notes": ["As cut, the slab has an electric field inside, from a polar cut or from charge that passes between its sides, and it wasn't relaxed. Another termination of this face needn't have one. Such a field tilts a slab's levels, and makes its energy depend on its thickness. So its figures are unreliable, and none is given as a value."], "on_the_method": {"known_error": "None applies, since it gives no value."}}, "run_times": {"this_property": ["The learned potential PET-OMat, first guess at the structure, which DFT may not use (28 atoms): 10 s on 4 vCPUs (AMD EPYC).", "The learned potential PET-OMat, screening and relaxations of candidate slabs, 7 runs: from 94 s (at most 128 atoms, 1 face) to 12 min (at most 128 atoms, 17 faces) on 16 vCPUs, summing to 29 min.", "r²SCAN single point, 37 runs: from 17 s (28 atoms, 36 k-points) to 15 min (168 atoms, 18 k-points, cell with vacuum) on 16 vCPUs (AMD EPYC), summing to 2.3 h.", "r²SCAN single point, 4 runs (28 atoms): from 32 s (18 k-points) to 46 s (24 k-points) on 4 vCPUs (AMD EPYC), summing to 2.8 min.", "r²SCAN relaxation in a fixed cell, 3 runs (cell with vacuum): from 2.0 min (84 atoms, 3 k-points, 9 steps) to 10 min (140 atoms, 12 k-points, 6 steps) on 16 vCPUs (AMD EPYC), summing to 23 min.", "r²SCAN single point with band energies, 2 runs: 20 s (28 atoms, 30 k-points, bands at 1 k-point) and 15 min (140 atoms, 24 k-points, bands at 11 k-points, cell with vacuum) on 16 vCPUs (AMD EPYC).", "r²SCAN single point with band energies (28 atoms, 15 k-points, bands at 1 k-point): 30 s on 4 vCPUs (AMD EPYC).", "HSE06 single point with band energies (28 atoms, 30 k-points, bands at 2 k-points): 93 s on 32 vCPUs (AMD EPYC).", "HSE06 single point (84 atoms, 6 k-points, cell with vacuum): 2.3 h on 32 vCPUs (Intel Xeon).", "Together these used 128 vCPU-hours.", "These runs were for 11 cuts of its faces together."]}}